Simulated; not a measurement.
{"formula": "Li2CN2", "space_group": "I4/mmm", "property": "point defect", "of": {"defect": "Na on Li's site"}, "method": {"name": "HSE06 supercell at one k-point, with the atoms held where r²SCAN left them after a search in PBEsol, and corrected for its size", "program": "VASP 6.6.1, with our DFT code for the band gap and the permittivities, and pydefect 0.10.1 for the correction"}, "notes": ["Charges from +2 to −2 were calculated, in a supercell of 80 atoms whose images lie 10.3 Å apart. There, at one mean-value k-point, away from Γ, VASP relaxed 13 defect structures with PBEsol, and then, with r²SCAN, the best at each charge that the defect held. A relaxation stops, often at its first step in the second functional, once it is predicted to gain under 4 meV more in the first or 8 meV in the second, and that gain is counted. One that runs out of steps may have up to 50 meV left. The size correction (after Kumagai and Oba) uses a static permittivity of 4.0 to 7.0 by axis.", "An electron that might trap itself beside it wasn't sought.", "The remaining notes are on the crystal's structure and ground state.", "The gap in r²SCAN is typically 20 to 30% too narrow, by our tests."], "caution": "Some of these results are doubtful; see the notes after them.", "structure": {"cell": {"a": 3.656, "c": 8.705}, "sites": [["Li", "4d", 0, 0.5, 0.25], ["C", "2a", 0, 0, 0], ["N", "4e", 0, 0, 0.141]], "relaxed_in": "r²SCAN", "starting_structure": "a measured one from the Crystallography Open Database"}, "values": {"stable_charges": null, "transition_levels": null}, "ground_state": {"method": "r²SCAN", "program": "our DFT code", "energy_above_hull_meV_per_atom": 0, "magnetic_order": "none"}, "notes_on_the_results": {"notes": ["VASP then ran HSE06 on two of the defect's structures and on the perfect cell, with the atoms held. Those are the states that were stable in r²SCAN or might become so, and the hybrid hasn't tested any other charge. The valence-band top is the perfect cell's highest level, moved by r²SCAN's step from its k-point to the true top, and the gap of 4.9 eV is HSE06's by our DFT code.", "Its levels in HSE06 aren't settled, since the study in r²SCAN, with self-interaction taken out, traps a hole on it, and the hybrid binds it less than that study does, and by under 0.6 eV if at all, on a structure from that study.", "Counting from the valence-band top, the study from r²SCAN's energies, in the same gap, has (+1/0) at 0.32 eV. That study's energy at a charge of +1 isn't plain r²SCAN's, whose self-interaction tends to spread a carrier. The trapped hole's energy is taken from its orbital, as calculated in the same structure without that carrier. Not all of that study's levels are settled.", "These further numbers aren't settled. By HSE06's own states, at +1 and 0, (+1/0) lies 0.46 eV inside the valence band, and the charge is 0 throughout the gap. The energy of so spread a hole depends on the cell. At its one k-point, the perfect crystal's highest filled level lies 0.21 eV below the valence-band top, and the hole gains up to 0.14 eV by exchange with itself.", "The remaining notes are on the crystal's structure and ground state.", "Learned potentials relaxed some other structures of this formula and put them higher, and DFT didn't calculate them, so one may still be lower."], "on_the_method": {"known_error": "This sort of defect wasn't checked systematically, but donors' levels deeper than 0.1 eV were 0.3 eV from measured ones on average, and anion vacancies' 0.5 eV."}}, "run_times": {"this_property": ["Our DFT code, r²SCAN single point (5 atoms, 147 k-points): 4 s on 4 vCPUs (AMD EPYC).", "Our DFT code, HSE06 single point with band energies (5 atoms, 75 k-points, bands at 1 k-point): 4 s on 16 vCPUs (AMD EPYC).", "Our DFT code, r²SCAN single point with band energies (5 atoms, 432 k-points, bands at 4 k-points): 5 s on 4 vCPUs (AMD EPYC).", "Our DFT code, r²SCAN DFPT Γ-point phonons, permittivity and Born charges with their ground state (5 atoms, 147 k-points, further k-points of its own for the field's response): 12 s on 4 vCPUs (AMD EPYC).", "pydefect, finite-size charge corrections, 13 runs: 2 to 5 s each on 4 vCPUs (AMD EPYC), summing to 41 s.", "Its runs, timed or not, include those on the perfect crystal, and the semilocal search for the defect's structures."]}}